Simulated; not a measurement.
{"property": "binding of a point defect to a dislocation", "host": "GaP", "host_structure": "zinc-blende", "dislocation": "Lomer edge dislocation", "burgers_vector": "1/2⟨110⟩, 3.86 Å long", "line": "⟨110⟩", "glide_plane": "{001}", "core": "Ga core", "form": "5/7 ring (rings as seen along the line)", "defect": "Bi in place of P", "series": ["Substitutes for P, and its vacancy, at the Lomer edge dislocation (Ga core) in GaP, by defect", "Bi in place of P at the dislocations of GaP, by dislocation"], "definition": "The defect's energy in the perfect crystal less that at its best place found at the core, each over the same cell without it, so that a positive value means attraction. The defect is defined by the atoms added and removed, and may take any shape. The main value has the Fermi level at the middle of each method's own gap, and on each side the charge that HSE06 makes stable there, among those found. The cores' own bands keep their filling.", "cell": "A periodic cell of 560 atoms, 15.4 Å long along the line, has two straight dislocations of opposite sign. Each lies 19 Å from the nearest other, and the cell was strained to cancel its mean stress, except along the line. The two cores are chemically unlike, and can carry opposite charges, which shifts each one's electrostatic potential. One dislocation takes the defect.", "method": "Plane-wave PAW DFT in our DFT code, at 0 K, with no vibrations or spin–orbit coupling. Every run has a cutoff of 330 eV (the middle of its fade, and below the program's default for many elements) and Gaussian smearing of 0.01 eV. r²SCAN relaxed the structures, at its own lattice. The values in HSE06 and a dielectric-dependent r²SCAN hybrid (10.7% exact exchange, which is 1/ε∞ in r²SCAN) are single points on those. Each supercell's energy follows our DFT code's search for lower electronic states, magnetic ones included. The reference is a perfect supercell of 576 atoms with the same length along the line. Forces are under 0.02 eV/Å, at the k-point (¼, ¼, ¼). Charged cells have Kumagai and Oba's correction, with r²SCAN's static permittivity (a mean of 11.4), and the two cells are aligned by the potential at the atoms farthest from the cores. A charge counts only where our own test finds its carriers bound to the defect, and not spread through the cell or along a core. A carrier that only a hybrid's own relaxation would trap is missed.", "search": "At the core the learned potential PET-MAD made 54 relaxations, from unlike sites and from random leaps. At each charge of the main search another learned potential relaxed 31 starts. DFT relaxed 13 structures: the lowest of those and some sites picked for their strain or bonding, and at other charges its own lowest and some with a bond opened. The perfect crystal was searched likewise, with 3 in DFT.", "known_errors": "This kind of calculation missed its small check against measurements. In Si, r²SCAN binds neutral O 44% and neutral B 90% more strongly than measured, and neutral Au 53% more weakly, though measurements average over sites. A weaker check of sites, mostly against images of nitride alloys, passed with 9 of 10: in eight cases in GaN, AlN and diamond (four from one experiment) r²SCAN puts the solute on the observed side of the core, as its size alone would, and in GaN it picks the dislocation that gathers more Al, but not the one that gathers more Mg. Binding energies in other hosts, and the charge levels, are unchecked. In 15 repeats, a cell with 1.8 times the atoms changed r²SCAN's binding by 0.025 eV (3%) on average, and by up to 0.08 eV (20%) for a charged dopant in GaAs. In 5, a longer line changed it by 0.016 eV (1%) on average. In 29 random cases, two searches from different seeds, one twice as wide and neither with exchanges of atoms, gave main values within 0.05 eV in 25. For a vacancy and an interstitial in SiC they differed by 0.6 and 0.7 eV (19 and 66%). In 6 cases the energy at some charge differed by over 0.1 eV, so the other charges and the levels are less sure. On 67 bindings in 14 semiconductors, r²SCAN in VASP differed by 0.024 eV (2%) on average, and at most by 0.18 eV (43%), for Cu in InP. That leaves out five in which VASP ended in another spin state, and those in which it gave no value. In 58 tests of r²SCAN, PBEsol and RPBE on small cells, these settings gave forces within 0.5% of those at 600 eV with the default cores.", "doubts": ["Some of these results are doubtful; see the notes after them."], "charge": {"at_the_core": 0, "in_the_perfect_crystal": 0}, "binding_energy_eV": {"r²SCAN": 1.61, "HSE06": 1.59, "dielectric-dependent r²SCAN hybrid": 1.63}, "agreement": "All find attraction. They span 0.04 eV, or 2% of their mean size.", "by_charge": {"+2": {"r²SCAN at the core": "4 Ga at 2.70–2.81 Å, 0.0 μB, but not stable while the clean core is neutral, so the core itself may hold these carriers", "r²SCAN in the perfect crystal": "leaves holes in a band"}, "+1": {"r²SCAN at the core": "4 Ga at 2.70–2.82 Å, 1.0 μB, but not stable while the clean core is neutral, so the core itself may hold these carriers", "r²SCAN in the perfect crystal": "not calculated"}, "0": {"r²SCAN at the core": "4 Ga at 2.70–2.82 Å, 0.0 μB", "r²SCAN in the perfect crystal": "4 Ga at 2.60–2.61 Å, 0.0 μB", "binding_eV": {"r²SCAN": 1.61, "HSE06": 1.59}}, "−2": {"r²SCAN at the core": "leaves electrons in a band", "r²SCAN in the perfect crystal": "leaves electrons in a band"}}, "charge_levels": {"about": "Transitions between the charges that count, in eV above the perfect crystal's valence edge, so with no shallow, hydrogen-like ones. HSE06 has only the charges that r²SCAN makes stable, or nearly so, in or near its gap, at the core or in the crystal. The core's are given only within the window in which the clean core stays neutral, as judged by the clean array's bands and by opening a bond to trap two carriers.", "r²SCAN": {"crystal's_gap": 1.85, "in_the_perfect_crystal": "none found", "window": [0.34, 1.14], "at_the_core": "none found", "binding_eV_with_the_Fermi_level_at_the_window's_ends": [1.61, 1.61]}, "HSE06": {"crystal's_gap": 2.23, "in_the_perfect_crystal": "none found", "window": [0.5, 1.59], "at_the_core": "none found", "binding_eV_with_the_Fermi_level_at_the_window's_ends": [1.59, 1.59]}}, "by_place": {"about": "r²SCAN's binding at each unlike place that it relaxed, with the charge 0 there and in the perfect crystal. ", "columns": ["x from the core's middle (Å)", "y", "the clean site's volume (% over the crystal's)", "nearest atoms", "binding (eV)"], "rows": [[0.0, 2.3, 24.3, "4 Ga at 2.70–2.82 Å", 1.61], [-4.2, 2.7, 4.7, "4 Ga at 2.63–2.73 Å", 0.56], [2.8, 0.0, 2.2, "4 Ga at 2.57–2.72 Å", 0.3], [9.5, -8.1, -0.1, "4 Ga at 2.59–2.62 Å", -0.01, "between the dislocations"], [0.0, -5.7, -7.2, "4 Ga at 2.54–2.56 Å", -0.82]]}, "structures_in_r²SCAN": {"about": "Of the main states. Atoms are given in Å from the guest, with z along the line, and at the core y normal to {001}. The crystal's nearest neighbours are 2.36 Å apart. A Löwdin charge depends on its basis, and suits only a comparison of the two places.", "clean_core": {"period_ang": 3.86, "in_7.71_ang_of_line": {"rings_of_3_4_5_or_7_atoms": {"5": 4, "7": 4}, "atoms_without_their_four_usual_neighbours": {"Ga bonded to 1 Ga and 3 P": 4}}, "shortest_and_longest_bonds_ang": {"Ga–P": [2.27, 2.62], "Ga–Ga": [2.42, 2.42]}, "least_and_greatest_bond_angle_deg": [99, 133]}, "at_the_core": {"ang_from_the_core's_middle": 2.3, "side": "away from the extra half-plane (stretched)", "clean_site's_Voronoi_volume_percent_over_the_crystal's": 24.3, "clean_site's_neighbours": {"Ga": 4}, "electron's_potential_energy_at_the_clean_site_over_the_far_atoms'_eV": -0.1, "nearest_atoms": "4 Ga at 2.70–2.82 Å", "ang_off_its_site": 0.17, "host_atoms_that_moved_over_0.3_bonds": 0, "Lowdin_charge_e": 0.17, "moment_added_to_the_cell_muB": 0.0, "atoms": ["Bi 0.00 0.00 0.00", "Ga 0.00 1.74 2.06", "Ga 0.00 1.74 -2.06", "Ga 2.60 -1.11 0.00", "Ga -2.60 -1.11 0.00", "P 0.00 0.18 3.90", "P 0.00 0.18 -3.90", "P 2.86 -2.35 1.97", "P 2.86 -2.35 -1.97", "P -2.86 -2.36 1.97", "P -2.86 -2.36 -1.97", "P -1.98 3.19 1.95", "P 1.98 3.19 1.95", "P -1.98 3.19 -1.95", "P 1.98 3.19 -1.95"]}, "in_the_perfect_crystal": {"nearest_atoms": "4 Ga at 2.60–2.61 Å", "ang_off_its_site": 0.0, "host_atoms_that_moved_over_0.3_bonds": 0, "Lowdin_charge_e": 0.19, "moment_added_to_the_cell_muB": 0.0, "relaxation_volume_from_the_cell's_pressure_ang3": 18.2, "atoms": ["Bi 0.00 0.00 0.00", "Ga -1.23 0.87 -2.12", "Ga -1.23 0.87 2.12", "Ga 2.46 0.87 0.00", "Ga 0.00 -2.61 0.00", "P 0.00 0.00 3.91", "P 0.00 0.00 -3.91", "P 1.13 -3.21 1.96", "P 1.13 -3.21 -1.96", "P 3.40 0.00 1.96", "P 3.40 0.00 -1.96", "P -2.27 -3.21 0.00", "P 2.27 3.21 0.00", "P -1.14 3.21 -1.96", "P -1.14 3.21 1.96", "P -3.40 0.00 1.96", "P -3.40 0.00 -1.96"]}}, "notes_on_the_results": {"doubts": ["So whatever happens over about 5 Å from a core may owe more to the cell than to a lone dislocation."]}, "run_times": ["r²SCAN relaxation of the host alone in the dipole's cell, with a search for lower electronic states, in our DFT code (560 atoms): 37 s on one H200.", "a search of a defect's sites and shapes, with the learned potential PET-MAD, 2 runs (560 to 576 atoms): 163 to 295 s each on 16 vCPUs (AMD EPYC).", "r²SCAN relaxation of the defect in the dipole's cell, with a search for lower electronic states, in our DFT code, 13 runs (560 atoms): 41 to 89 s each on one H100.", "relaxations with a learned potential, and not DFT, 7 runs (560 to 576 atoms): 3 to 8 s each on one shared H100.", "r²SCAN relaxation of the host after the guest has left, in the dipole's cell, with a search for lower electronic states, in our DFT code (560 atoms): 63 s on one H100.", "HSE06 single point of the defect in the dipole's cell, with a search for lower electronic states, in our DFT code, 3 runs (560 atoms): 84 to 96 s each on one H100.", "HSE06 single point of the host alone in the dipole's cell, with a search for lower electronic states, in our DFT code (560 atoms): 84 s on one H200.", "r²SCAN relaxation of carriers that the clean core traps, in the dipole's cell, with a search for lower electronic states, in our DFT code (560 atoms): 41 s on one H200.", "HSE06 single point of carriers that the clean core traps, in the dipole's cell, with a search for lower electronic states, in our DFT code (560 atoms): 81 s on one H100.", "r²SCAN relaxation of carriers that the clean core traps, in the dipole's cell, with a search for lower electronic states, in our DFT code (560 atoms): 63 s on one H100.", "dielectric-dependent r²SCAN hybrid single point of the defect in the dipole's cell, with a search for lower electronic states, in our DFT code (560 atoms): 125 s on one H100.", "dielectric-dependent r²SCAN hybrid single point of the host alone in the dipole's cell, with a search for lower electronic states, in our DFT code (560 atoms): 104 s on one H200.", "r²SCAN relaxation of the host alone in the perfect supercell, with a search for lower electronic states, in our DFT code (576 atoms): 35 s on one H200.", "r²SCAN relaxation of the defect in the perfect supercell, with a search for lower electronic states, in our DFT code, 3 runs (576 atoms): 42 to 66 s each on one H100.", "HSE06 single point of the defect in the perfect supercell, with a search for lower electronic states, in our DFT code (576 atoms): 90 s on one H100.", "HSE06 single point of the host alone in the perfect supercell, with a search for lower electronic states, in our DFT code (576 atoms): 79 s on one H200.", "dielectric-dependent r²SCAN hybrid single point of the defect in the perfect supercell, with a search for lower electronic states, in our DFT code (576 atoms): 123 s on one H100.", "dielectric-dependent r²SCAN hybrid single point of the host alone in the perfect supercell, with a search for lower electronic states, in our DFT code (576 atoms): 112 s on one H200."]}